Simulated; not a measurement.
{"title": "Co-reactant's ligand exchange, on α-cristobalite SiO₂(101) with 4.9 single silanols per nm²: first GaMe₃ binds at O–H and loses Me as CH₄; and in this step tBuOH replaces the grafted group's Me with OtBu, releasing CH₄", "sort": "co-reactant's ligand exchange", "process": "Steps of this sort occur in a co-reactant's half-cycle of atomic layer deposition. These molecules and this surface are one of many combinations that were calculated for comparison, and need not be a working process.", "equation": "O–GaMe₂* + tBuOH → O–GaMe(OtBu)* + CH₄", "notation": "A star marks what is bound to the surface. The atoms before a grafted atom count the surface's hydrogens that its ligands have taken, and it may be bonded to more. Me is methyl.", "surface": "α-cristobalite SiO₂(101) with 4.9 single silanols per nm², carrying the product of O–H* + GaMe₃ → O–GaMe₂* + CH₄. Its Ga atom is bonded to one O and one OH of the face's own", "molecules": ["GaMe₃, trimethylgallium (TMGa)", "tBuOH, tert-butanol", "CH₄, methane"], "series": [{"series": "on α-cristobalite SiO₂(101) with 4.9 single silanols per nm²: first MMe₃ binds at O–H and loses Me as CH₄; and in this step tBuOH replaces the grafted group's Me with OtBu, releasing CH₄", "what_changes": "the central atom M", "here": "Ga"}, {"series": "on α-cristobalite SiO₂(101) with 4.9 single silanols per nm²: first GaMe₃ binds at O–H and loses Me as CH₄; and in this step HY replaces the grafted group's Me with Y, releasing CH₄", "what_changes": "the molecule HY", "here": "tBuOH"}], "method": {"slab": "The slab was cut from the bulk crystal, with two sheets of tetrahedra. Its lowest layers are held at the bulk's places, and their cut bonds are capped with H. Its top was annealed with the learned potential PET-MAD-S 1.6, and r²SCAN+rVV10 then chose among several forms. The cell has r²SCAN+rVV10's own lattice constants. For this record DFT relaxed all but the 40 held atoms of the slab's 120 (GaSi₃₂C₂H₂₁O₆₄), in a periodic cell of 12.86 by 12.86 Å at 99° (1.63 nm²) that is 25 Å high. Any DFT that went into making the slab beforehand, as for its lattice constants, was done in our DFT code, another plane-wave PAW code.", "dft": "Plane-wave PAW DFT in VASP 6.6.1, with a cutoff of 500 eV, the Γ point alone, Gaussian smearing of 0.01 eV and a dipole correction. Each gas is one molecule in a box, at the same cutoff. The PAW datasets are VASP's C_GW_new, Ga_d, H_GW, O_GW_new and Si, whose projectors are applied in real space on slabs. Structures were converged on r²SCAN+rVV10's own forces, to 0.03 eV/Å unless a doubt says otherwise, by our optimiser, in which a learned potential only chooses the next point. Each energy is then a single point from a fresh start, with its total moment held at a whole number. Where a closed shell on a slab had orbitals that polarise easily, or a narrow gap, a start with opposed moments was tried too, and a triplet if that won, if the gap was narrow or, in r²SCAN+rVV10, if one atom had filled and empty levels close together. A molecule with a small gap was tried at other total moments. Other methods began from r²SCAN+rVV10's moments, and on a slab kept an open shell's total. The lowest state is given, and that search can miss a lower one. The values in HSE06-D3(BJ), rev-vdW-DF2 and RPBE are such single points on r²SCAN+rVV10's structures, and not those methods' own minima or saddles. RPBE has no dispersion term, so can put a state that dispersion binds, as it does a large adsorbed molecule, far too high. Short launches in RPBE start each run, seed its spins, and print the charges of r²SCAN+rVV10's orbitals, which they then hold still. Their energies and forces, of which VASP can warn, aren't used.", "search": "Paths were searched with the potential PET-MAD (PET-MAD-S 1.6, learned from r²SCAN without spin), with D3(BJ) added. From 6 choices of reacting atoms it relaxed 223 poses with the bonds half made, tried to climb from 32 of them to saddles, and drove the bonds from 20 other starts, and found 44 paths, repeats included. The choices were of these sorts: at the grafted Ga, with the molecule's hydrogen going straight to the Me; at the grafted Ga, with the molecule's proton passed on by an OH bonded to one Si; at the grafted Ga, with the molecule's proton passed on by an OH bonded to one Ga and one Si. A second learned potential made 190 further searches for saddles and relaxed 200 poses of the adsorbed gas. The path that is given began as the second potential's proposal. 9 of the lowest paths were then tried in DFT. The record gives one that runs downhill from the gas if there is one, and otherwise the lowest, preferring those without side reactions. Each saddle has a negative curvature in DFT, and was followed down on both sides. A lower path, or another reaction altogether, may exist. Any barrier between the gas and the path's start wasn't searched for in DFT.", "clusters": "A value “on a cluster” is the slab's in HSE06-D3(BJ), plus the named method's less HSE06-D3(BJ)'s on C6H21GaO3Si, which is cut from each structure around the reacting atoms, with H on its 4 cut bonds. A gas is its own cluster. Those runs are PySCF's, all-electron and scalar-relativistic (X2C), with density fitting and no counterpoise correction. The functionals are in x2c-TZVPPall with added diffuse functions, and the VV10 and rVV10 terms are evaluated on densities that were converged without them. Whatever the cluster leaves out, such as most of a molecule's binding by dispersion, stays the hybrid's. As a test of the cut, the change from r²SCAN+rVV10 to HSE06-D3(BJ) in the barrier differs by 0.06 eV between cluster and slab, or 5% of that value. In six other cases, ωB97M-V's values on a cluster lay a mean 0.07 eV (6%) from its values on the whole slab in our DFT code, mostly binding more, and 0.19 eV (25%) for one adsorption.", "zero_point_terms": "They are harmonic, from the vibrations of 16 atoms at and around the reacting bonds, with all the others held. Each is for r²SCAN+rVV10's own states, and needn't suit a method whose value is between others. None is given for a value whose free molecule isn't wholly among those atoms. DFT's are from central differences of 0.03 Å, which soften the turning of an X–H, so that a free H₂'s or HF's reads up to about 200i cm⁻¹. "}, "known_errors": ["This sort of step missed our check against measurements. Against 4 measured apparent activation energies, of silanes with silica's OH and of water with Al–CH₃, with zero-point terms added, r²SCAN+rVV10 was off by 0.27 eV on average (31% of their mean size), and too low in 2. On the same structures the error was 0.26 eV (30%) in HSE06-D3(BJ), 0.28 eV (33%) in rev-vdW-DF2, 0.48 eV (56%) in RPBE. Of 5 differences over 0.3 eV between those cases, r²SCAN+rVV10 had the right sign in 3, and was off by 0.45 eV (55%) on average. One reference was measured in supercritical CO₂, and one is our slope through two measured rates. No barrier of a metal precursor, or on a nitride, was checked. As a rough test of energies, one molecule's ligand exchanges in r²SCAN+rVV10 released this share of a whole cycle's measured heat, which includes the film's condensation: 72% for Al₂O₃. These checks, and any counts of repeated searches, are from calculations in our DFT code, another code. On our DFT code's structures for 81 cases, VASP's barriers and energies differed from that code's by a mean 0.016 eV in r²SCAN+rVV10 (1.4% of their mean size), by 0.009 eV or less in HSE06-D3(BJ) and RPBE (under 1%), and by 0.031 eV in rev-vdW-DF2 (3%). In the 38 quickest of 64 cases that were repeated whole, r²SCAN+rVV10's values differed by a median 0.013 eV (1%). But three of those searches ended with another path or site, and had values up to fourfold, or 1.5 eV, apart.", "In 97 random steps of this kind, searched with one potential, a second search with twice the tries found a path more than 0.1 eV lower, or one with no barrier, in 16, where barriers averaged 0.9 eV. Three slower ones hadn't ended, and neither search can find a mechanism that wasn't among its routes.", "In our DFT code, a finer k-mesh moved barriers and reaction energies by under 0.01 eV on average (under 1%), and by 0.17 eV at most.", "Energies are electronic ones, extrapolated to no smearing, with no zero-point, thermal or entropy terms and no spin–orbit coupling. They hold for this slab and coverage, and the slab's size wasn't varied for this case."], "reacting_bonds": {"site_and_mechanism": "at the grafted Ga, with the molecule's proton passed on by an OH bonded to one Ga and one Si", "bonds_to_form": ["Ga112–O125", "H135–O104", "H108–C113"], "bonds_to_break": ["O125–H135", "O104–H108", "Ga112–C113"]}, "outcome": "One saddle was found on the path.", "values": [{"quantity": "barrier", "definition": "The energy of the saddle less that of the adsorbed complex. The path itself starts 0.05 eV above the latter, and no barrier between those two was calculated.", "eV": {"r²SCAN+rVV10": 1.16, "HSE06-D3(BJ)": 1.26, "rev-vdW-DF2": 1.12, "RPBE": 1.21, "ωB97M-V on a cluster": 1.37}, "agreement": "The slab's 3 methods with dispersion span 0.14 eV, or 12% of r²SCAN+rVV10's value.", "zero_point_term_to_add_eV": {"r²SCAN+rVV10": -0.17}}, {"quantity": "saddle's energy from the gas", "definition": "The energy of the saddle less that of the reactants apart. It's negative where the saddle lies below the gas's level.", "eV": {"r²SCAN+rVV10": 0.08, "HSE06-D3(BJ)": 0.2, "rev-vdW-DF2": 0.14, "RPBE": 0.99, "ωB97M-V on a cluster": 0.35}, "agreement": "The slab's 3 methods with dispersion agree on the sign, and span 0.12 eV. RPBE, without dispersion, has the same sign as r²SCAN+rVV10."}, {"quantity": "reverse barrier", "definition": "The energy of the saddle less that of the path's end.", "eV": {"r²SCAN+rVV10": 1.06, "HSE06-D3(BJ)": 1.15, "rev-vdW-DF2": 1.04, "RPBE": 1.4, "ωB97M-V on a cluster": 1.33}, "agreement": "The slab's 3 methods with dispersion span 0.11 eV, or 10% of r²SCAN+rVV10's value.", "zero_point_term_to_add_eV": {"r²SCAN+rVV10": -0.13}}, {"quantity": "adsorption energy", "definition": "The energy of the adsorbed complex less that of the reactants apart. It's negative where the gas binds, before it reacts. Only places near the reacting sites were searched.", "eV": {"r²SCAN+rVV10": -1.08, "HSE06-D3(BJ)": -1.06, "rev-vdW-DF2": -0.98, "RPBE": -0.22, "ωB97M-V on a cluster": -1.02}, "agreement": "The slab's 3 methods with dispersion agree on the sign, and span 0.10 eV, or 9% of r²SCAN+rVV10's value. RPBE, without dispersion, has the same sign as r²SCAN+rVV10."}, {"quantity": "reaction energy", "definition": "The energy of the products apart less that of the reactants apart. It's negative where the step releases energy. The surface after was relaxed from this path's end, and may not be in its lowest form.", "eV": {"r²SCAN+rVV10": -0.69, "HSE06-D3(BJ)": -0.7, "rev-vdW-DF2": -0.68, "RPBE": -0.59, "ωB97M-V on a cluster": -0.69}, "agreement": "The slab's 3 methods with dispersion agree on the sign, and span 0.02 eV, or 3% of r²SCAN+rVV10's value. RPBE, without dispersion, has the same sign as r²SCAN+rVV10."}, {"quantity": "reaction energy to the lowest product found", "definition": "The same equation's energy, to the lowest product of a separate search over sites and conformers, which a learned potential proposed and DFT relaxed. No path to that product was calculated. This case's series take this value. Its route or site, before it relaxed: at the grafted Ga, with the molecule's proton passed on by an OH bonded to one Si. In it O105 is bonded to H135 and Si82; Ga112 is bonded to O125, O98, C113 and O104; O125 is bonded to C122 and Ga112; H135 is bonded to O105.", "eV": {"r²SCAN+rVV10": -1.3, "HSE06-D3(BJ)": -1.23, "rev-vdW-DF2": -1.22, "RPBE": -0.78}, "agreement": "The slab's 3 methods with dispersion agree on the sign, and span 0.08 eV, or 6% of r²SCAN+rVV10's value. RPBE, without dispersion, has the same sign as r²SCAN+rVV10."}, {"quantity": "reaction energy before anything leaves", "definition": "The energy of the path's end less that of the reactants apart.", "eV": {"r²SCAN+rVV10": -0.98, "HSE06-D3(BJ)": -0.95, "rev-vdW-DF2": -0.9, "RPBE": -0.41, "ωB97M-V on a cluster": -0.97}, "agreement": "The slab's 3 methods with dispersion agree on the sign, and span 0.08 eV, or 8% of r²SCAN+rVV10's value. RPBE, without dispersion, has the same sign as r²SCAN+rVV10."}, {"quantity": "desorption energy of what leaves", "definition": "The energy of the products apart less that of the path's end. It includes the surface's relaxation afterwards, and no barrier to it was searched for.", "eV": {"r²SCAN+rVV10": 0.29, "HSE06-D3(BJ)": 0.25, "rev-vdW-DF2": 0.22, "RPBE": -0.18, "ωB97M-V on a cluster": 0.28}, "agreement": "The slab's 3 methods with dispersion agree on the sign, and span 0.07 eV, or 24% of r²SCAN+rVV10's value. RPBE, without dispersion, has the opposite sign to r²SCAN+rVV10.", "zero_point_term_to_add_eV": {"r²SCAN+rVV10": -0.04}}], "rate_constants": {"about": "log₁₀ of rates in s⁻¹ over one saddle at one site, by harmonic transition-state theory. Each takes its method's energies, and r²SCAN+rVV10's quantum vibrations of the atoms that the zero-point terms cover, with those under 50 cm⁻¹ raised to that. The spread is that of the methods with dispersion. It isn't the whole error, since tunnelling, other paths, anharmonic motion and the other atoms' entropy are left out. None is given where a barrier is too low for the theory, or from a molecule that the method binds by under 3kT. They haven't been checked against measurements, and aren't rates of growth or etching.", "tables": [{"of": "From the adsorbed complex over the saddle. The molecule can desorb instead, so this doesn't rank gases by how readily they react.", "rates": [{"celsius": 100, "log10_per_second": {"r²SCAN+rVV10": -0.9, "HSE06-D3(BJ)": -2.3, "rev-vdW-DF2": -0.3, "RPBE": -1.5, "ωB97M-V on a cluster": -3.8}, "spread_in_decades": 3.5}, {"celsius": 200, "log10_per_second": {"r²SCAN+rVV10": 2.0, "HSE06-D3(BJ)": 0.9, "rev-vdW-DF2": 2.4, "RPBE": 1.5, "ωB97M-V on a cluster": -0.3}, "spread_in_decades": 2.7}, {"celsius": 300, "log10_per_second": {"r²SCAN+rVV10": 3.8, "HSE06-D3(BJ)": 2.9, "rev-vdW-DF2": 4.2, "RPBE": 3.4, "ωB97M-V on a cluster": 1.9}, "spread_in_decades": 2.3}, {"celsius": 400, "log10_per_second": {"r²SCAN+rVV10": 5.1, "HSE06-D3(BJ)": 4.4, "rev-vdW-DF2": 5.5, "RPBE": 4.8, "ωB97M-V on a cluster": 3.5}, "spread_in_decades": 2.0}]}, {"of": "Backwards from the path's end over the saddle. The molecule can desorb instead, so this doesn't rank gases by how readily they react.", "rates": [{"celsius": 100, "log10_per_second": {"r²SCAN+rVV10": -2.1, "HSE06-D3(BJ)": -3.3, "rev-vdW-DF2": -1.8, "RPBE": null, "ωB97M-V on a cluster": -5.6}, "spread_in_decades": 3.8}, {"celsius": 200, "log10_per_second": {"r²SCAN+rVV10": 0.4, "HSE06-D3(BJ)": -0.5, "rev-vdW-DF2": 0.6, "RPBE": null, "ωB97M-V on a cluster": -2.4}, "spread_in_decades": 3.0}, {"celsius": 300, "log10_per_second": {"r²SCAN+rVV10": 2.0, "HSE06-D3(BJ)": 1.3, "rev-vdW-DF2": 2.2, "RPBE": null, "ωB97M-V on a cluster": -0.3}, "spread_in_decades": 2.5}, {"celsius": 400, "log10_per_second": {"r²SCAN+rVV10": 3.2, "HSE06-D3(BJ)": 2.5, "rev-vdW-DF2": 3.4, "RPBE": null, "ωB97M-V on a cluster": 1.2}, "spread_in_decades": 2.2}]}]}, "notes": ["HSE06-D3(BJ)'s exact exchange is on VASP's coarser grid (PRECFOCK = Fast). "], "states": {"about": "All of these are r²SCAN+rVV10's, unless a key names another method. An atom's number is its place in the cell, and a bonded neighbour is any atom within about 1.3 times the sum of the covalent radii, which at a saddle can be a mere contact. Energies count from the surface before the step, with any arriving gas far away. An imaginary wavenumber is from DFT's curvature along a direction that the optimiser's model gave, so its size is roughly a lower limit. Stiff vibrations are the harmonic ones above 1300 cm⁻¹, of the atoms around the reacting bonds alone. A slab's gap and edges are those of the whole thin slab at its k-points, surface states and underside included, so they aren't the material's own. Where a molecule has no bound empty level, its LUMO is a state of its box. The dipole is the whole cell's, and is positive where its positive end is on top. Bader's charges are from VASP's smooth valence density, in basins that critic2 found, and in tests lay up to 0.23 e from those of our DFT code (about 6% of Si's, and 10% of H's). ", "in_order": [{"state": "the surface before the step", "is": "a minimum", "lengths_Å": {"H108–C113": 2.92, "O104–H108": 0.97, "Ga112–C113": 1.95}, "bonded_neighbours_Å": {"O104": "H108 0.97, Si81 1.66, Ga112 2.24", "H108": "O104 0.97", "Ga112": "O98 1.88, O104 2.24, C113 1.95, C117 1.95", "C113": "H116 1.09, H115 1.09, H114 1.09, Ga112 1.95"}, "bader_charges_e": {"O104": -1.48, "H108": 0.69, "Ga112": 1.48, "C113": -0.39}, "gap_eV": {"r²SCAN+rVV10": 5.27, "HSE06-D3(BJ)": 6.05}, "band_edges_from_the_vacuum_eV": {"r²SCAN+rVV10": {"highest_filled": -6.75, "lowest_empty": -1.49}, "HSE06-D3(BJ)": {"highest_filled": -7.37, "lowest_empty": -1.32}}, "dipole_e_Å": 0.03}, {"state": "the arriving gas", "is": "a molecule of C₄H₁₀O", "lengths_Å": {"O125–H135": 0.96}, "stiff_vibrations_per_cm": [1325, 3769], "bonded_neighbours_Å": {"O125": "H135 0.96, C122 1.44", "H135": "O125 0.96"}, "bader_charges_e": {"O125": -1.18, "H135": 0.61}, "homo_lumo_gap_eV": {"r²SCAN+rVV10": 6.19, "HSE06-D3(BJ)": 6.8}}, {"state": "the adsorbed complex", "is": "a minimum off the path, the lowest that was found with the gas whole, which may lie at another site", "energy_eV": -1.08, "lengths_Å": {"O125–H135": 0.97, "O125–H108": 1.51, "H135–O106": 2.06}, "bonded_neighbours_Å": {"O106": "H110 0.97, Si83 1.63", "H108": "O104 1.03", "O125": "H135 0.97, C122 1.46", "H135": "O125 0.97"}, "bader_charges_e": {"O106": -1.49, "H108": 0.69, "O125": -1.19, "H135": 0.65, "sum over the atoms from the gas": 0.06}, "gap_eV": {"r²SCAN+rVV10": 5.36, "HSE06-D3(BJ)": 6.12}, "dipole_e_Å": 0.32}, {"state": "the path's start", "is": "a minimum", "energy_eV": -1.03, "lengths_Å": {"Ga112–O125": 2.14, "H135–O104": 1.81, "H108–C113": 3.43, "O125–H135": 0.99, "O104–H108": 0.97, "Ga112–C113": 1.96}, "other_bonds_since_the_reactants": "O104–Ga112 parted"}, {"state": "the saddle", "is": "a saddle", "energy_eV": 0.08, "lengths_Å": {"Ga112–O125": 1.99, "H135–O104": 1.37, "H108–C113": 1.33, "O125–H135": 1.09, "O104–H108": 1.33, "Ga112–C113": 2.1}, "angles_deg": {"H135–O125–Ga112": 95, "C113–Ga112–O125": 105, "O125–H135–O104": 163, "H108–O104–H135": 86, "O104–H108–C113": 168, "Ga112–C113–H108": 75}, "imaginary_wavenumber_per_cm": 1150, "bonded_neighbours_Å": {"O104": "Si81 1.61", "H108": "C113 1.33", "Ga112": "O98 1.81, O125 1.99, C117 1.94, C113 2.10", "C113": "H115 1.09, H114 1.10, H116 1.10, H108 1.33, Ga112 2.10", "O125": "H135 1.09, C122 1.48, Ga112 1.99", "H135": "O125 1.09"}, "bader_charges_e": {"O104": -1.47, "H108": 0.46, "Ga112": 1.61, "C113": -0.59, "O125": -1.21, "H135": 0.65}, "gap_eV": {"r²SCAN+rVV10": 6.03, "HSE06-D3(BJ)": 6.74}, "dipole_e_Å": 0.74, "other_bonds_since_the_reactants": "O104–Ga112 parted"}, {"state": "the path's end", "is": "a minimum", "energy_eV": -0.98, "lengths_Å": {"Ga112–O125": 1.83, "H135–O104": 0.98, "H108–C113": 1.1, "O125–H135": 1.79, "O104–H108": 2.62, "Ga112–C113": 2.87}, "bonded_neighbours_Å": {"O104": "H135 0.98, Si81 1.62", "H108": "C113 1.10", "Ga112": "O98 1.77, O125 1.83, C117 1.92", "C113": "H116 1.09, H115 1.09, H114 1.09, H108 1.10", "O125": "C122 1.46, Ga112 1.83", "H135": "O104 0.98"}, "bader_charges_e": {"O104": -1.48, "H108": 0.04, "Ga112": 1.62, "C113": -0.12, "O125": -1.18, "H135": 0.65}, "gap_eV": {"r²SCAN+rVV10": 6.12, "HSE06-D3(BJ)": 6.99}, "dipole_e_Å": 0.77, "other_bonds_since_the_reactants": "O104–Ga112 parted"}, {"state": "the surface after the step", "is": "a minimum", "lengths_Å": {"Ga112–O125": 1.82, "H135–O104": 0.98, "O125–H135": 1.83}, "stiff_vibrations_per_cm": [1439, 1442, 3041, 3130, 3152, 3460], "bonded_neighbours_Å": {"O104": "H135 0.98, Si81 1.62", "Ga112": "O98 1.76, O125 1.82, C117 1.92", "O125": "C122 1.46, Ga112 1.82", "H135": "O104 0.98"}, "bader_charges_e": {"O104": -1.48, "Ga112": 1.61, "O125": -1.18, "H135": 0.66}, "gap_eV": {"r²SCAN+rVV10": 5.97, "HSE06-D3(BJ)": 6.92}, "band_edges_from_the_vacuum_eV": {"r²SCAN+rVV10": {"highest_filled": -7.15, "lowest_empty": -1.18}, "HSE06-D3(BJ)": {"highest_filled": -7.93, "lowest_empty": -1.01}}, "dipole_e_Å": 0.8, "other_bonds_since_the_reactants": "O104–Ga112 parted"}, {"state": "the leaving gas", "is": "a molecule of CH₄", "lengths_Å": {"H108–C113": 1.09}, "bonded_neighbours_Å": {"H108": "C113 1.09", "C113": "H115 1.09, H108 1.09, H114 1.09, H116 1.09"}, "bader_charges_e": {"H108": -0.05, "C113": 0.07}, "homo_lumo_gap_eV": {"r²SCAN+rVV10": 9.68, "HSE06-D3(BJ)": 10.15}}]}, "structures": {"about": "Positions in Å of the reacting groups and the atoms that hold them, with the vacuum along +z. The slab is periodic in its plane, so two bonded atoms may be printed a cell apart. The minima and saddles are r²SCAN+rVV10's.", "the path's start": "Si81 5.04 12.27 12.73; O98 1.28 11.37 13.78; O104 4.80 11.58 14.20; H108 4.76 10.61 14.21; Ga112 1.21 11.28 15.64; C113 2.18 9.71 16.28; H114 1.76 8.82 15.82; H115 2.12 9.59 17.37; H116 3.24 9.75 16.01; C117 -0.39 12.19 16.27; C121 4.26 14.61 15.94; C122 3.38 13.58 16.62; C123 2.27 14.23 17.43; C124 4.19 12.61 17.46; O125 2.70 12.82 15.55; H126 4.75 15.24 16.69; H127 3.67 15.27 15.29; H128 5.04 14.13 15.34; H129 1.67 14.89 16.80; H130 1.62 13.48 17.88; H131 2.71 14.83 18.23; H132 4.70 13.15 18.26; H133 3.54 11.85 17.91; H134 4.95 12.11 16.85; H135 3.40 12.40 15.00", "the saddle": "Si81 5.03 12.33 12.82; O98 1.26 11.34 13.85; O104 4.69 11.81 14.30; H108 3.97 10.83 14.83; Ga112 1.95 11.29 15.53; C113 3.46 9.83 15.55; H114 2.63 9.13 15.36; H115 3.74 9.81 16.60; H116 4.26 9.32 14.99; C117 0.76 11.10 17.04; C121 4.30 14.92 15.90; C122 3.45 13.84 16.55; C123 2.27 14.43 17.30; C124 4.29 12.94 17.44; O125 2.91 13.03 15.43; H126 4.71 15.59 16.66; H127 3.69 15.52 15.21; H128 5.13 14.48 15.34; H129 1.66 15.05 16.64; H130 1.64 13.65 17.72; H131 2.63 15.05 18.12; H132 4.74 13.53 18.24; H133 3.67 12.16 17.90; H134 5.09 12.47 16.87; H135 3.76 12.65 14.87", "the path's end": "Si81 5.07 12.33 12.81; O98 1.17 11.27 13.79; O104 4.80 11.72 14.28; H108 3.22 9.95 15.40; Ga112 1.31 11.58 15.53; C113 2.71 9.10 15.88; H114 1.79 8.85 15.36; H115 2.52 9.29 16.94; H116 3.41 8.27 15.78; C117 -0.01 11.05 16.83; C121 4.12 14.55 16.25; C122 3.12 13.51 16.75; C123 1.97 14.18 17.49; C124 3.81 12.47 17.62; O125 2.61 12.86 15.55; H126 4.54 15.11 17.10; H127 3.63 15.27 15.59; H128 4.94 14.08 15.71; H129 1.46 14.90 16.84; H130 1.25 13.44 17.84; H131 2.35 14.72 18.37; H132 4.26 12.94 18.50; H133 3.09 11.72 17.97; H134 4.59 11.96 17.06; H135 4.03 12.13 14.73"}, "run_times": ["search for the lowest product with the learned potential PET-MAD and D3(BJ), 2 runs (125 to 135 atoms): 595 to 633 s each on 16 vCPUs (AMD EPYC).", "first guesses at the step's saddles with the learned potential PET-MAD and D3(BJ), 2 runs (125 to 135 atoms): 324 to 737 s each on 16 vCPUs (AMD EPYC, Intel Xeon).", "relaxations with a learned potential, and not DFT, 3 runs (120 to 135 atoms): 25 to 46 s each on one shared H100.", "checks of the proposed structures with the learned potential PET-MAD and D3(BJ), 3 runs (125 to 135 atoms): 45 to 221 s each on 8 vCPUs (AMD EPYC, Intel Xeon).", "search for the step's paths with the learned potential PET-MAD and D3(BJ) (135 atoms): 8,487 s on 16 vCPUs (AMD EPYC).", "searches for saddles and their ends with a learned potential, and not DFT, 3 runs (135 atoms): 19 to 148 s each on one shared H100.", "single points of a molecule or a capped cluster in HSE06-D3(BJ), ωB97M-V, r²SCAN+rVV10, in a triple-zeta basis, in PySCF, 3 runs (5 to 17 atoms): 14 to 122 s each on 8 vCPUs (AMD EPYC, Intel Xeon).", "single points of a molecule or a capped cluster in HSE06-D3(BJ), ωB97M-V, r²SCAN+rVV10, in a triple-zeta basis, in PySCF, 4 runs (27 to 32 atoms): 224 to 452 s each on 16 vCPUs (AMD EPYC)."]}